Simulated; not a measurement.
{"formula": "AgAu2Zn", "space_group": "Cmmm", "property": "orbital make-up of the electronic states", "method": {"name": "r²SCAN, with Löwdin's projections of the states", "program": "our DFT code", "known_error": "In our tests on 61 crystals, our DFT code and VASP agreed within 0.05 eV on a centre and 1 point on a share nine times in ten, but another choice of orbitals often changes a share by 10 to 60% of itself, and typically moves a centre by 0.1 eV, or by 0.3 for an early metal's d and 0.7 for a metal's p."}, "notes": ["Our DFT code projects the states on free atoms' orbitals, made orthogonal by Löwdin's method, and our own script averages over energy, so counts and shares are approximate.", "A shell's centre is the mean energy of the middle 80% of its filled states, over all its element's atoms, and its marks are the means around their 10% and 90% points. Its count includes its share of the bonds, so a formally empty shell has one too.", "In our tests against measurement (in arXiv:1505.05245 and arXiv:2007.11150), r²SCAN put the d states of Zn and Cd 1.6 to 3.2 eV too high.", "Energies are from the Fermi level, and states are counted down to −12 eV, or −17 for Zn 3d. A shell may have gaps between its marks, so its centre is a mean and needn't be a level. Weight in a distant band can pull a mark far out, and the centre too.", "Densities of states are of both spins, and are converged to about 5%, except beside narrow peaks and in dips. Those at the Fermi level are averaged over about 0.1 eV, so beside a steep edge they take in its tail.", "These states are calculated without spin–orbit coupling, which would split Au 5d."], "caution": "Some of these results are doubtful; see the notes after them.", "values": {"filled_shells": {"Ag 4d": {"electrons_per_atom": 9.9, "centre_eV": -4.88, "lower_mark_eV": -6.5, "upper_mark_eV": -3.1}, "Au 5d": {"electrons_per_atom": 9.8, "centre_eV": -4.68, "lower_mark_eV": -6.5, "upper_mark_eV": -3.0}, "Zn 3d": {"electrons_per_atom": 10.0, "centre_eV": -7.7, "lower_mark_eV": -8.0, "upper_mark_eV": -6.9}}, "states_at_the_fermi_level_per_eV_per_atom": 0.26, "mean_states_per_eV_per_atom_in_ranges_from_the_fermi_level": {"−1.5 to 0 eV": 0.27, "−0.3 to 0 eV": 0.26, "0 to 0.3 eV": 0.25, "0 to 1.5 eV": 0.25}, "shares_at_the_fermi_level_percent": {"Au 5d": 15, "Ag 4d": 4, "the rest": 81}, "states_at_the_fermi_level_per_eV_per_atom_of_its_element": {"Ag 4d": 0.038, "Au 5d": 0.079, "Zn 3d": 0.005}}, "structure": {"cell": {"a": 5.758, "b": 7.752, "c": 2.979}, "sites": [["Ag", "2a", 0, 0, 0], ["Au", "4f", 0.25, 0.25, 0.5], ["Zn", "2b", 0.5, 0, 0]], "relaxed_in": "r²SCAN", "starting_structure": "a calculated one from the Alexandria database"}, "ground_state": {"method": "r²SCAN", "program": "our DFT code", "energy_above_hull_meV_per_atom": 36, "magnetic_order": "none"}, "notes_on_the_results": {"notes": ["Within 1.5 eV of the Fermi level the density of states, per eV and atom and averaged over about 0.1 eV, is highest (0.30) at −0.55 eV. Within 1.5 eV of the Fermi level it is lowest (0.23) at −1.30 eV.", "The rest of the states lies in shells that aren't named, such as most elements' outer s, or in no orbital, as between the atoms. At the Fermi level it is so large that the named shells are a poor description. Most metals' empty p shells aren't projected on, so their neighbours' counts and shares take in part of that weight.", "The remaining notes are on the crystal's structure and ground state.", "The crystal lies 36 meV per atom above another structure of this formula, one built by analogy with a form of CuAgAu₂, in space group P4/mmm."]}, "run_times": {"this_property": ["Our DFT code, r²SCAN single point with density of states (4 atoms, 768 k-points, 4,312-point k-mesh for the density of states): 57 s on 4 vCPUs (Intel Xeon)."]}}